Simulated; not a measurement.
{"material": "Sr on 4H-SiC(000-1)", "family": "contacts to silicon carbide", "design": {"semiconductor": "4H-SiC", "face": "(000-1)", "contact": "Sr"}, "name": "Sr on 4H-SiC(000-1)", "semiconductor": "4H-SiC", "semiconductor_face": "(000-1)", "contact": "Sr", "contact_structure": "fcc", "contact_space_group": "Fm-3m", "spin": "none, so any magnetic order is left out", "terminating_element": null, "segregated_element": null, "method": "Periodic cells of alternating semiconductor and contact, each with two interfaces and its own orientation of the contact, which takes the strain. The learned potential PET-MAD chose each cell's endings and arrangement. Our DFT code then relaxed all but the semiconductor's middle in r²SCAN (PAW, 480 eV). A barrier joins r²SCAN's Fermi level to the bulk's HSE06 band edges through the electrostatic potential in that middle, with spin–orbit coupling in the valence edge. It is the named face's, and the interface energy is the mean of that face's and the opposite one's. The interface energy is against the bulk semiconductor and the strained contact, whose strain energy is the learned potential's, at the chemical potentials given, which are in the middle of any range that is left free, and against the pure element for any added atoms. That with no reservoir has each cell at the potentials that favour it least, of those that the two crystals allow. A relaxation has settled once its forces are under 0.12 eV/Å and the next step promises under 0.03 eV, or once they are under 0.35 eV/Å and two steps have gained under 0.03 eV.", "check_against_measurements": {"summary": "This method failed its comparison with measurements on such contacts. Against 8 published barriers of cleanly laid or reacted contacts on bare 6H-SiC, it was 0.39 eV off (root mean square), and 0.18 eV too high on average. Seven more, on oxygen-covered 3C-SiC, were 0.71 eV too low. Over all 15, the difference between two contacts was 0.51 eV off, which is worse than the 0.41 eV of predicting none, and had the right sign in only 12 of 23 pairs that differ by 0.2 eV or more. Most compounds, and interface energies, are unchecked. The calculated gaps are 0.11 to 0.14 eV under the measured ones in Hara's thesis (Kyoto University). So these values are this method's, and aren't known to be a real contact's.", "properties": {}}, "notes": ["on this polar face the barrier is rough, as the potential's slope in the semiconductor's middle is followed in a straight line to the face", "every interface is clean and at 0 K; the search lets the outer 3 to 4 Å of each crystal mix, which for a reactive metal can take up most or all of the contact, as that may be only 11 Å thick", "the search is short and can miss the lowest arrangement, and the barriers have no image lowering or band bending", "the k-mesh is shifted to leave out the zone's centre, so states at a band's very edge aren't sampled; a negative barrier means that the Fermi level lies in the band, and its size is rough", "VASP supplied the band edges' small steps from the k-mesh to the true extrema, and the spin–orbit shift", "the search could add or remove outer atoms, so the element that meets the contact needn't be the one that usually ends this face"], "caution": "Some of these results are doubtful; see the notes after them.", "electron_barrier_eV": 2.84, "hole_barrier_eV": 0.29, "hse06_band_gap_eV": 3.14, "interface_energy_J_per_m2": 1.31, "interface_energy_with_no_reservoir_J_per_m2": 1.33, "values_are": "means over the cells", "cells_without_a_result": 0, "barrier_standard_error_eV": 0.19, "barrier_standard_error_is": "from the 0.27 eV by which such a contact's cells usually scatter", "chemical_potentials_against_the_elements_eV": {"Si": -0.36, "C": -0.36, "Sr": 0.0}, "cells": [{"contact_face": "(111)", "contact_strains_percent": [-5.7, -5.7], "area_angstrom2": 57.4, "formula": "C63Si63Sr20", "electron_barrier_eV": 2.84, "hole_barrier_eV": 0.3, "interface_energy_J_per_m2": 1.28, "rough_electron_barrier_at_the_opposite_face_eV": 1.64, "k_mesh": [4, 4, 1], "largest_force_eV_per_angstrom": 0.112, "relaxation_settled": true, "thickest_mixed_layer_angstrom": 0.0, "contact_atoms": 20, "contact_atoms_over_3.6_angstrom_from_the_semiconductors": 12, "structure_from_the_learned_potential": {"lattice_angstrom": [[6.152, 5.327, 0.0], [-7.689, 2.664, 0.0], [-1.53, 2.657, 40.227]], "species": ["Sr", "Sr", "Sr", "Sr", "Si", "Si", "Si", "Si", "Si", "Si", "Si", "C", "C", "C", "C", "C", "C", "C", "Si", "Si", "Si", "Si", "Si", "Si", "Si", "C", "C", "C", "C", "C", "C", "C", "Si", "Si", "Si", "Si", "Si", "Si", "Si", "C", "C", "C", "C", "C", "C", "C", "Si", "Si", "Si", "Si", "Si", "Si", "Si", "C", "C", "C", "C", "C", "C", "C", "Si", "Si", "Si", "Si", "Si", "Si", "Si", "C", "C", "C", "C", "C", "C", "C", "Si", "Si", "Si", "Si", "Si", "Si", "Si", "C", "C", "C", "C", "C", "C", "C", "Si", "Si", "Si", "Si", "Si", "Si", "Si", "C", "C", "C", "C", "C", "C", "C", "Si", "Si", "Si", "Si", "Si", "Si", "Si", "C", "C", "C", "C", "C", "C", "C", "Si", "Si", "Si", "Si", "Si", "Si", "Si", "C", "C", "C", "C", "C", "C", "C", "Sr", "Sr", "Sr", "Sr", "Sr", "Sr", "Sr", "Sr", "Sr", "Sr", "Sr", "Sr", "Sr", "Sr", "Sr", "Sr"], "cartesian_positions_angstrom": [[-3.078, 1.773, -13.154], [-6.639, 3.094, -13.121], [-0.132, 4.208, -13.114], [3.714, 3.357, -13.114], [1.539, 2.669, -10.489], [-1.526, 2.662, -10.433], [3.066, 5.328, -10.43], [-4.609, 2.681, -10.429], [6.086, 5.302, -10.348], [0.007, 5.407, -10.349], [-3.015, 5.292, -10.346], [-6.174, 3.556, -9.813], [3.088, 3.534, -9.812], [0.014, 3.578, -9.813], [-1.565, 0.901, -9.748], [-3.065, 3.529, -9.75], [1.56, 6.242, -9.748], [-1.537, 6.221, -9.692], [0.004, 3.561, -7.896], [-6.158, 3.555, -7.895], [3.08, 3.549, -7.894], [-1.55, 0.894, -7.862], [1.547, 6.228, -7.862], [-3.072, 3.542, -7.863], [-1.537, 6.219, -7.826], [1.542, 4.441, -7.271], [-0.001, 1.783, -7.271], [-4.617, 4.44, -7.271], [4.605, 4.443, -7.248], [0.005, 7.114, -7.249], [-1.534, 4.435, -7.25], [-3.076, 1.779, -7.231], [0.002, 1.778, -5.362], [1.538, 4.44, -5.362], [-4.614, 4.443, -5.362], [4.609, 4.442, -5.352], [-3.076, 1.778, -5.343], [-1.535, 4.438, -5.352], [0.003, 7.109, -5.352], [-6.15, 3.556, -4.724], [3.073, 3.553, -4.724], [-3.077, 3.556, -4.722], [-1.538, 6.217, -4.725], [-1.535, 0.89, -4.722], [0.002, 3.551, -4.724], [1.537, 6.215, -4.722], [-6.152, 3.552, -2.832], [3.076, 3.552, -2.832], [-3.076, 3.552, -2.832], [-1.538, 6.215, -2.832], [-1.538, 0.888, -2.832], [0.0, 3.552, -2.832], [1.538, 6.215, -2.832], [-4.614, 2.664, -2.209], [-3.076, 5.327, -2.209], [-1.538, 2.664, -2.209], [0.0, 5.327, -2.209], [0.0, 0.0, -2.209], [1.538, 2.664, -2.209], [3.076, 5.327, -2.209], [-4.614, 2.664, -0.315], [-3.076, 5.327, -0.315], [-1.538, 2.664, -0.315], [0.0, 5.327, -0.315], [0.0, 0.0, -0.315], [1.538, 2.664, -0.315], [3.076, 5.327, -0.315], [-6.152, 3.552, 0.315], [3.076, 3.552, 0.315], [-3.076, 3.552, 0.315], [-1.538, 6.215, 0.315], [-1.538, 0.888, 0.315], [0.0, 3.552, 0.315], [1.538, 6.215, 0.315], [-6.152, 3.552, 2.203], [3.076, 3.552, 2.203], [-3.076, 3.552, 2.203], [-1.538, 6.215, 2.203], [-1.538, 0.888, 2.203], [0.0, 3.552, 2.203], [1.538, 6.215, 2.203], [0.0, 1.776, 2.826], [1.538, 4.44, 2.826], [-4.614, 4.44, 2.826], [4.614, 4.44, 2.826], [-3.076, 1.776, 2.826], [-1.538, 4.44, 2.826], [0.0, 7.103, 2.826], [-0.002, 1.773, 4.731], [1.536, 4.437, 4.73], [-4.615, 4.44, 4.738], [4.611, 4.441, 4.731], [-3.075, 1.776, 4.731], [-1.541, 4.441, 4.73], [0.002, 7.104, 4.73], [-6.156, 3.549, 5.355], [3.074, 3.555, 5.356], [-3.074, 3.55, 5.355], [-1.538, 6.219, 5.348], [-1.539, 0.887, 5.356], [-0.006, 3.55, 5.348], [1.54, 6.212, 5.348], [-0.004, 3.538, 7.252], [-1.545, 6.219, 7.252], [1.547, 6.213, 7.252], [-1.539, 0.884, 7.269], [-3.071, 3.542, 7.267], [3.077, 3.556, 7.267], [-6.16, 3.546, 7.267], [1.533, 2.663, 7.838], [-4.616, 2.654, 7.838], [-3.071, 5.324, 7.837], [-0.001, 5.323, 7.832], [-1.53, 2.649, 7.876], [6.137, 5.322, 7.875], [3.08, 5.336, 7.875], [0.0, 5.324, 9.736], [1.557, 2.678, 9.775], [-3.07, 5.299, 9.774], [-4.64, 2.668, 9.775], [-1.518, 2.669, 9.836], [-1.541, 7.965, 9.836], [3.057, 5.338, 9.837], [-3.081, 3.551, 10.332], [3.075, 3.544, 10.332], [-6.148, 3.55, 10.333], [-1.539, 6.19, 10.425], [0.019, 3.558, 10.426], [1.519, 6.224, 10.428], [-1.538, 0.884, 10.543], [4.327, 4.015, 12.406], [-3.296, 2.236, 12.407], [0.507, 1.733, 12.405], [-0.002, 5.326, 12.507], [2.322, 5.766, 16.363], [-1.517, 7.135, 16.366], [-0.784, 3.127, 16.364], [-4.606, 4.456, 16.302], [0.013, 5.338, 19.872], [3.861, 4.004, 19.867], [-3.068, 2.675, 19.867], [0.781, 1.347, 19.867], [-2.291, 4.87, 23.393], [1.565, 3.573, 23.394], [-5.393, 2.231, 23.392], [-1.524, 0.897, 23.419]]}, "structure_relaxed_in_r2scan": {"lattice_angstrom": [[6.152, 5.327, 0.0], [-7.689, 2.664, 0.0], [-1.641, 2.637, 40.243]], "species": ["Sr", "Sr", "Sr", "Sr", "Si", "Si", "Si", "Si", "Si", "Si", "Si", "C", "C", "C", "C", "C", "C", "C", "Si", "Si", "Si", "Si", "Si", "Si", "Si", "C", "C", "C", "C", "C", "C", "C", "Si", "Si", "Si", "Si", "Si", "Si", "Si", "C", "C", "C", "C", "C", "C", "C", "Si", "Si", "Si", "Si", "Si", "Si", "Si", "C", "C", "C", "C", "C", "C", "C", "Si", "Si", "Si", "Si", "Si", "Si", "Si", "C", "C", "C", "C", "C", "C", "C", "Si", "Si", "Si", "Si", "Si", "Si", "Si", "C", "C", "C", "C", "C", "C", "C", "Si", "Si", "Si", "Si", "Si", "Si", "Si", "C", "C", "C", "C", "C", "C", "C", "Si", "Si", "Si", "Si", "Si", "Si", "Si", "C", "C", "C", "C", "C", "C", "C", "Si", "Si", "Si", "Si", "Si", "Si", "Si", "C", "C", "C", "C", "C", "C", "C", "Sr", "Sr", "Sr", "Sr", "Sr", "Sr", "Sr", "Sr", "Sr", "Sr", "Sr", "Sr", "Sr", "Sr", "Sr", "Sr"], "cartesian_positions_angstrom": [[-3.083, 1.76, -13.017], [-6.568, 3.118, -12.982], [-0.186, 4.128, -12.983], [3.664, 3.398, -12.984], [1.538, 2.667, -10.528], [-1.524, 2.658, -10.439], [3.065, 5.317, -10.436], [-4.612, 2.686, -10.435], [6.063, 5.302, -10.322], [0.022, 5.423, -10.333], [-3.007, 5.265, -10.322], [-6.189, 3.55, -9.836], [3.097, 3.522, -9.834], [0.016, 3.589, -9.837], [-1.573, 0.9, -9.732], [-3.065, 3.519, -9.729], [1.566, 6.244, -9.738], [-1.537, 6.216, -9.686], [0.003, 3.565, -7.911], [-6.163, 3.548, -7.908], [3.085, 3.544, -7.908], [-1.551, 0.897, -7.856], [1.552, 6.224, -7.86], [-3.076, 3.537, -7.854], [-1.537, 6.215, -7.82], [1.546, 4.435, -7.278], [0.003, 1.787, -7.278], [-4.622, 4.436, -7.277], [4.606, 4.441, -7.251], [0.006, 7.11, -7.25], [-1.534, 4.432, -7.249], [-3.076, 1.776, -7.223], [0.0, 1.782, -5.366], [1.543, 4.437, -5.365], [-4.619, 4.437, -5.365], [4.609, 4.44, -5.354], [-3.075, 1.776, -5.342], [-1.535, 4.435, -5.352], [0.003, 7.108, -5.353], [-6.156, 3.554, -4.731], [3.077, 3.547, -4.731], [-3.078, 3.554, -4.726], [-1.538, 6.216, -4.729], [-1.534, 0.888, -4.726], [0.004, 3.554, -4.731], [1.537, 6.212, -4.726], [-6.152, 3.552, -2.832], [3.076, 3.552, -2.832], [-3.076, 3.552, -2.832], [-1.538, 6.215, -2.832], [-1.538, 0.888, -2.832], [0.0, 3.552, -2.832], [1.538, 6.215, -2.832], [-4.614, 2.664, -2.209], [-3.076, 5.327, -2.209], [-1.538, 2.664, -2.209], [0.0, 5.327, -2.209], [0.0, 0.0, -2.209], [1.538, 2.664, -2.209], [3.076, 5.327, -2.209], [-4.614, 2.664, -0.315], [-3.076, 5.327, -0.315], [-1.538, 2.664, -0.315], [0.0, 5.327, -0.315], [0.0, 0.0, -0.315], [1.538, 2.664, -0.315], [3.076, 5.327, -0.315], [-6.152, 3.552, 0.315], [3.076, 3.552, 0.315], [-3.076, 3.552, 0.315], [-1.538, 6.215, 0.315], [-1.538, 0.888, 0.315], [0.0, 3.552, 0.315], [1.538, 6.215, 0.315], [-6.152, 3.552, 2.203], [3.076, 3.552, 2.203], [-3.076, 3.552, 2.203], [-1.538, 6.215, 2.203], [-1.538, 0.888, 2.203], [0.0, 3.552, 2.203], [1.538, 6.215, 2.203], [0.0, 1.776, 2.826], [1.538, 4.44, 2.826], [-4.614, 4.44, 2.826], [4.614, 4.44, 2.826], [-3.076, 1.776, 2.826], [-1.538, 4.44, 2.826], [0.0, 7.103, 2.826], [-0.001, 1.775, 4.727], [1.537, 4.439, 4.724], [-4.614, 4.44, 4.731], [4.613, 4.442, 4.727], [-3.074, 1.776, 4.727], [-1.537, 4.441, 4.724], [0.001, 7.103, 4.724], [-6.154, 3.549, 5.353], [3.074, 3.556, 5.353], [-3.071, 3.552, 5.353], [-1.537, 6.218, 5.348], [-1.538, 0.889, 5.357], [-0.002, 3.551, 5.348], [1.54, 6.214, 5.348], [-0.002, 3.545, 7.243], [-1.541, 6.221, 7.242], [1.546, 6.216, 7.242], [-1.538, 0.887, 7.261], [-3.07, 3.546, 7.254], [3.079, 3.559, 7.255], [-6.159, 3.55, 7.254], [1.534, 2.666, 7.839], [-4.612, 2.659, 7.837], [-3.071, 5.332, 7.837], [0.001, 5.328, 7.837], [-1.53, 2.656, 7.874], [6.141, 5.325, 7.873], [3.08, 5.339, 7.875], [0.001, 5.33, 9.717], [1.554, 2.694, 9.746], [-3.06, 5.303, 9.743], [-4.644, 2.664, 9.743], [-1.506, 2.673, 9.807], [-1.546, 7.964, 9.806], [3.056, 5.35, 9.809], [-3.081, 3.555, 10.296], [3.078, 3.546, 10.303], [-6.148, 3.556, 10.297], [-1.537, 6.192, 10.421], [0.02, 3.564, 10.423], [1.518, 6.227, 10.422], [-1.537, 0.889, 10.516], [4.34, 4.061, 12.34], [-3.26, 2.211, 12.337], [0.474, 1.721, 12.34], [0.008, 5.323, 12.48], [2.441, 5.832, 16.36], [-1.44, 7.18, 16.363], [-0.683, 3.187, 16.36], [-4.49, 4.514, 16.242], [0.054, 5.379, 19.937], [3.889, 3.995, 19.934], [-3.039, 2.674, 19.957], [0.807, 1.383, 19.908], [-2.302, 4.805, 23.524], [1.54, 3.515, 23.445], [-5.401, 2.177, 23.484], [-1.555, 0.869, 23.533]]}}, {"contact_face": "(111)", "contact_strains_percent": [7.0, 7.0], "area_angstrom2": 73.7, "formula": "C81Si82Sr21", "electron_barrier_eV": 2.85, "hole_barrier_eV": 0.29, "interface_energy_J_per_m2": 1.35, "rough_electron_barrier_at_the_opposite_face_eV": 1.51, "k_mesh": [4, 4, 1], "largest_force_eV_per_angstrom": 0.115, "relaxation_settled": true, "thickest_mixed_layer_angstrom": 0.0, "contact_atoms": 21, "contact_atoms_over_3.6_angstrom_from_the_semiconductors": 12, "structure_from_the_learned_potential": {"lattice_angstrom": [[9.227, 0.0, 0.0], [4.614, 7.991, 0.0], [1.393, 3.316, 39.598]], "species": ["Sr", "Sr", "Sr", "Sr", "Si", "Si", "Si", "Si", "Si", "Si", "Si", "Si", "Si", "Si", "C", "C", "C", "C", "C", "C", "C", "C", "C", "Si", "Si", "Si", "Si", "Si", "Si", "Si", "Si", "Si", "C", "C", "C", "C", "C", "C", "C", "C", "C", "Si", "Si", "Si", "Si", "Si", "Si", "Si", "Si", "Si", "C", "C", "C", "C", "C", "C", "C", "C", "C", "Si", "Si", "Si", "Si", "Si", "Si", "Si", "Si", "Si", "C", "C", "C", "C", "C", "C", "C", "C", "C", "Si", "Si", "Si", "Si", "Si", "Si", "Si", "Si", "Si", "C", "C", "C", "C", "C", "C", "C", "C", "C", "Si", "Si", "Si", "Si", "Si", "Si", "Si", "Si", "Si", "C", "C", "C", "C", "C", "C", "C", "C", "C", "Si", "Si", "Si", "Si", "Si", "Si", "Si", "Si", "Si", "C", "C", "C", "C", "C", "C", "C", "C", "C", "Si", "Si", "Si", "Si", "Si", "Si", "Si", "Si", "Si", "C", "C", "C", "C", "C", "C", "C", "C", "C", "Si", "Si", "Si", "Si", "Si", "Si", "Si", "Si", "Si", "C", "C", "C", "C", "C", "C", "C", "C", "C", "Sr", "Sr", "Sr", "Sr", "Sr", "Sr", "Sr", "Sr", "Sr", "Sr", "Sr", "Sr", "Sr", "Sr", "Sr", "Sr", "Sr"], "cartesian_positions_angstrom": [[8.118, 0.637, -13.063], [4.163, 0.654, -13.068], [6.146, 4.06, -13.067], [10.761, 4.444, -13.062], [6.144, 7.105, -12.229], [7.719, 2.685, -10.516], [10.763, 7.958, -10.518], [4.582, 2.686, -10.516], [3.105, 5.348, -10.41], [9.197, 5.347, -10.412], [1.538, 2.634, -10.411], [7.584, 7.933, -10.301], [4.719, 7.932, -10.3], [6.151, 5.45, -10.302], [7.715, 0.875, -9.889], [6.151, 3.584, -9.885], [4.586, 0.875, -9.888], [9.224, 3.552, -9.792], [10.764, 6.221, -9.792], [3.078, 3.554, -9.79], [7.707, 6.207, -9.64], [4.595, 6.207, -9.64], [1.537, 0.912, -9.641], [6.151, 3.562, -7.927], [4.605, 0.885, -7.928], [7.697, 0.885, -7.928], [9.227, 3.553, -7.891], [10.764, 6.217, -7.891], [3.076, 3.553, -7.89], [7.696, 6.213, -7.797], [4.607, 6.213, -7.796], [1.537, 0.897, -7.798], [6.151, 1.776, -7.333], [10.764, 4.441, -7.269], [7.684, 4.423, -7.253], [9.239, 7.118, -7.253], [12.289, 7.117, -7.253], [3.092, 1.782, -7.252], [9.209, 1.782, -7.253], [4.617, 4.423, -7.252], [6.151, 7.105, -7.203], [6.152, 1.777, -5.388], [7.689, 4.431, -5.353], [9.236, 7.11, -5.353], [9.218, 1.781, -5.353], [10.766, 4.441, -5.365], [12.296, 7.11, -5.353], [3.086, 1.782, -5.353], [4.615, 4.431, -5.353], [6.152, 7.105, -5.326], [7.682, 0.892, -4.729], [9.23, 3.554, -4.723], [10.765, 6.214, -4.723], [1.538, 0.896, -4.721], [3.074, 3.554, -4.722], [4.609, 6.213, -4.721], [4.621, 0.892, -4.728], [6.152, 3.544, -4.729], [7.695, 6.214, -4.721], [7.69, 0.888, -2.832], [9.227, 3.552, -2.832], [10.765, 6.215, -2.832], [1.538, 0.888, -2.832], [3.076, 3.552, -2.832], [4.614, 6.215, -2.832], [4.614, 0.888, -2.832], [6.152, 3.552, -2.832], [7.69, 6.215, -2.832], [0.0, 0.0, -2.209], [1.538, 2.664, -2.209], [3.076, 5.327, -2.209], [3.076, 0.0, -2.209], [4.614, 2.664, -2.209], [6.152, 5.327, -2.209], [6.152, 0.0, -2.209], [7.69, 2.664, -2.209], [9.227, 5.327, -2.209], [0.0, 0.0, -0.315], [1.538, 2.664, -0.315], [3.076, 5.327, -0.315], [3.076, 0.0, -0.315], [4.614, 2.664, -0.315], [6.152, 5.327, -0.315], [6.152, 0.0, -0.315], [7.69, 2.664, -0.315], [9.227, 5.327, -0.315], [7.69, 0.888, 0.315], [9.227, 3.552, 0.315], [10.765, 6.215, 0.315], [1.538, 0.888, 0.315], [3.076, 3.552, 0.315], [4.614, 6.215, 0.315], [4.614, 0.888, 0.315], [6.152, 3.552, 0.315], [7.69, 6.215, 0.315], [7.69, 0.888, 2.203], [9.227, 3.552, 2.203], [10.765, 6.215, 2.203], [1.538, 0.888, 2.203], [3.076, 3.552, 2.203], [4.614, 6.215, 2.203], [4.614, 0.888, 2.203], [6.152, 3.552, 2.203], [7.69, 6.215, 2.203], [6.152, 1.776, 2.826], [7.69, 4.44, 2.826], [9.227, 7.103, 2.826], [9.227, 1.776, 2.826], [10.765, 4.44, 2.826], [12.303, 7.103, 2.826], [3.076, 1.776, 2.826], [4.614, 4.44, 2.826], [6.152, 7.103, 2.826], [6.15, 1.773, 4.733], [7.688, 4.436, 4.733], [9.224, 7.101, 4.729], [9.226, 1.772, 4.733], [10.762, 4.436, 4.73], [12.301, 7.1, 4.73], [3.074, 1.771, 4.729], [4.612, 4.435, 4.73], [6.154, 7.102, 4.732], [7.687, 0.884, 5.354], [9.226, 3.548, 5.355], [10.76, 6.212, 5.347], [1.538, 0.886, 5.355], [3.072, 3.544, 5.348], [4.616, 6.213, 5.343], [4.611, 0.883, 5.353], [6.149, 3.548, 5.354], [7.691, 6.212, 5.356], [4.621, 6.217, 7.244], [10.751, 6.208, 7.252], [3.065, 3.538, 7.252], [9.22, 3.545, 7.265], [7.685, 0.883, 7.264], [6.146, 3.547, 7.264], [4.603, 0.879, 7.266], [1.535, 0.887, 7.269], [7.69, 6.211, 7.27], [3.075, 5.323, 7.804], [0.001, -0.001, 7.85], [6.154, 5.325, 7.852], [10.756, 7.98, 7.851], [4.603, 2.656, 7.853], [7.686, 2.66, 7.858], [3.068, -0.007, 7.874], [10.753, 2.662, 7.876], [9.223, 5.313, 7.877], [3.073, 5.322, 9.695], [4.624, 7.966, 9.785], [6.137, 5.345, 9.789], [6.167, 0.003, 9.785], [4.627, 2.672, 9.788], [7.659, 2.643, 9.805], [10.742, 2.686, 9.826], [7.667, 7.975, 9.82], [9.24, 5.29, 9.828], [4.603, 6.208, 10.347], [7.687, 0.862, 10.362], [6.132, 3.559, 10.366], [3.077, 3.581, 10.385], [10.796, 6.197, 10.385], [4.606, 0.88, 10.413], [1.539, 0.904, 10.444], [7.709, 6.203, 10.443], [9.186, 3.524, 10.488], [3.227, 1.987, 12.328], [9.501, 7.13, 12.328], [7.299, 4.483, 12.377], [9.065, 1.39, 12.38], [3.402, 5.503, 12.486], [5.18, 3.774, 16.248], [7.416, 7.792, 16.188], [9.946, 3.912, 16.042], [12.075, 7.888, 16.318], [12.14, 5.115, 19.666], [9.876, 1.216, 19.663], [7.555, 5.1, 19.543], [5.123, 1.165, 19.713], [9.838, 6.418, 22.993], [7.533, 2.459, 22.995], [5.263, 6.449, 22.961], [2.923, 2.464, 23.453]]}, "structure_relaxed_in_r2scan": {"lattice_angstrom": [[9.227, 0.0, 0.0], [4.614, 7.991, 0.0], [1.368, 3.318, 39.51]], "species": ["Sr", "Sr", "Sr", "Sr", "Si", "Si", "Si", "Si", "Si", "Si", "Si", "Si", "Si", "Si", "C", "C", "C", "C", "C", "C", "C", "C", "C", "Si", "Si", "Si", "Si", "Si", "Si", "Si", "Si", "Si", "C", "C", "C", "C", "C", "C", "C", "C", "C", "Si", "Si", "Si", "Si", "Si", "Si", "Si", "Si", "Si", "C", "C", "C", "C", "C", "C", "C", "C", "C", "Si", "Si", "Si", "Si", "Si", "Si", "Si", "Si", "Si", "C", "C", "C", "C", "C", "C", "C", "C", "C", "Si", "Si", "Si", "Si", "Si", "Si", "Si", "Si", "Si", "C", "C", "C", "C", "C", "C", "C", "C", "C", "Si", "Si", "Si", "Si", "Si", "Si", "Si", "Si", "Si", "C", "C", "C", "C", "C", "C", "C", "C", "C", "Si", "Si", "Si", "Si", "Si", "Si", "Si", "Si", "Si", "C", "C", "C", "C", "C", "C", "C", "C", "C", "Si", "Si", "Si", "Si", "Si", "Si", "Si", "Si", "Si", "C", "C", "C", "C", "C", "C", "C", "C", "C", "Si", "Si", "Si", "Si", "Si", "Si", "Si", "Si", "Si", "C", "C", "C", "C", "C", "C", "C", "C", "C", "Sr", "Sr", "Sr", "Sr", "Sr", "Sr", "Sr", "Sr", "Sr", "Sr", "Sr", "Sr", "Sr", "Sr", "Sr", "Sr", "Sr"], "cartesian_positions_angstrom": [[8.126, 0.622, -12.997], [4.173, 0.638, -12.994], [6.147, 4.067, -12.999], [10.777, 4.442, -12.873], [6.153, 7.106, -12.216], [7.726, 2.685, -10.568], [10.764, 7.946, -10.562], [4.574, 2.688, -10.564], [3.12, 5.354, -10.37], [9.182, 5.354, -10.378], [1.538, 2.612, -10.376], [7.581, 7.93, -10.295], [4.72, 7.931, -10.297], [6.152, 5.451, -10.297], [7.719, 0.87, -9.91], [6.151, 3.587, -9.91], [4.583, 0.871, -9.911], [9.23, 3.554, -9.799], [10.765, 6.212, -9.792], [3.072, 3.555, -9.793], [7.7, 6.209, -9.627], [4.604, 6.21, -9.627], [1.538, 0.901, -9.626], [6.151, 3.565, -7.946], [4.602, 0.882, -7.945], [7.7, 0.882, -7.946], [9.228, 3.552, -7.893], [10.765, 6.214, -7.89], [3.074, 3.553, -7.89], [7.698, 6.21, -7.782], [4.605, 6.21, -7.783], [1.538, 0.898, -7.782], [6.152, 1.776, -7.352], [10.765, 4.44, -7.264], [7.684, 4.422, -7.251], [9.24, 7.118, -7.251], [12.291, 7.117, -7.25], [3.094, 1.78, -7.25], [9.209, 1.78, -7.251], [4.619, 4.422, -7.25], [6.152, 7.104, -7.192], [6.152, 1.776, -5.391], [7.687, 4.428, -5.352], [9.236, 7.112, -5.351], [9.216, 1.78, -5.352], [10.765, 4.44, -5.359], [12.295, 7.112, -5.351], [3.088, 1.78, -5.351], [4.617, 4.428, -5.351], [6.152, 7.104, -5.321], [7.682, 0.893, -4.734], [9.229, 3.553, -4.728], [10.766, 6.214, -4.728], [1.538, 0.896, -4.726], [3.074, 3.553, -4.728], [4.608, 6.212, -4.725], [4.622, 0.893, -4.734], [6.152, 3.543, -4.734], [7.696, 6.212, -4.726], [7.69, 0.888, -2.832], [9.227, 3.552, -2.832], [10.765, 6.215, -2.832], [1.538, 0.888, -2.832], [3.076, 3.552, -2.832], [4.614, 6.215, -2.832], [4.614, 0.888, -2.832], [6.152, 3.552, -2.832], [7.69, 6.215, -2.832], [0.0, 0.0, -2.209], [1.538, 2.664, -2.209], [3.076, 5.327, -2.209], [3.076, 0.0, -2.209], [4.614, 2.664, -2.209], [6.152, 5.327, -2.209], [6.152, 0.0, -2.209], [7.69, 2.664, -2.209], [9.227, 5.327, -2.209], [0.0, 0.0, -0.315], [1.538, 2.664, -0.315], [3.076, 5.327, -0.315], [3.076, 0.0, -0.315], [4.614, 2.664, -0.315], [6.152, 5.327, -0.315], [6.152, 0.0, -0.315], [7.69, 2.664, -0.315], [9.227, 5.327, -0.315], [7.69, 0.888, 0.315], [9.227, 3.552, 0.315], [10.765, 6.215, 0.315], [1.538, 0.888, 0.315], [3.076, 3.552, 0.315], [4.614, 6.215, 0.315], [4.614, 0.888, 0.315], [6.152, 3.552, 0.315], [7.69, 6.215, 0.315], [7.69, 0.888, 2.203], [9.227, 3.552, 2.203], [10.765, 6.215, 2.203], [1.538, 0.888, 2.203], [3.076, 3.552, 2.203], [4.614, 6.215, 2.203], [4.614, 0.888, 2.203], [6.152, 3.552, 2.203], [7.69, 6.215, 2.203], [6.152, 1.776, 2.826], [7.69, 4.44, 2.826], [9.227, 7.103, 2.826], [9.227, 1.776, 2.826], [10.765, 4.44, 2.826], [12.303, 7.103, 2.826], [3.076, 1.776, 2.826], [4.614, 4.44, 2.826], [6.152, 7.103, 2.826], [6.152, 1.775, 4.728], [7.693, 4.441, 4.73], [9.228, 7.105, 4.724], [9.23, 1.777, 4.73], [10.766, 4.439, 4.725], [12.305, 7.104, 4.726], [3.078, 1.775, 4.724], [4.616, 4.44, 4.726], [6.159, 7.107, 4.728], [7.691, 0.889, 5.352], [9.23, 3.553, 5.357], [10.764, 6.215, 5.346], [1.543, 0.892, 5.355], [3.075, 3.549, 5.346], [4.62, 6.218, 5.343], [4.613, 0.887, 5.353], [6.154, 3.552, 5.352], [7.696, 6.216, 5.356], [4.631, 6.225, 7.234], [10.759, 6.219, 7.239], [3.076, 3.543, 7.24], [9.233, 3.554, 7.258], [7.693, 0.888, 7.252], [6.154, 3.553, 7.254], [4.611, 0.886, 7.254], [1.546, 0.895, 7.257], [7.701, 6.219, 7.258], [3.084, 5.332, 7.802], [0.012, 0.009, 7.845], [6.166, 5.333, 7.846], [10.764, 7.99, 7.85], [4.612, 2.663, 7.851], [7.696, 2.667, 7.856], [3.076, -0.0, 7.875], [10.766, 2.672, 7.878], [9.235, 5.324, 7.879], [3.08, 5.33, 9.673], [4.638, 7.972, 9.76], [6.148, 5.359, 9.765], [6.177, 0.008, 9.763], [4.634, 2.68, 9.767], [7.67, 2.65, 9.787], [10.75, 2.699, 9.817], [7.673, 7.981, 9.807], [9.253, 5.295, 9.818], [4.619, 6.22, 10.324], [7.695, 0.87, 10.336], [6.14, 3.566, 10.336], [3.086, 3.594, 10.387], [10.811, 6.202, 10.387], [4.62, 0.89, 10.407], [1.545, 0.907, 10.437], [7.712, 6.212, 10.439], [9.196, 3.532, 10.479], [3.231, 1.986, 12.289], [9.506, 7.139, 12.292], [7.312, 4.48, 12.331], [9.066, 1.405, 12.334], [3.424, 5.513, 12.42], [5.095, 3.694, 16.21], [7.321, 7.742, 16.13], [9.877, 3.845, 16.086], [11.974, 7.827, 16.292], [12.144, 5.075, 19.598], [9.807, 1.162, 19.631], [7.5, 5.114, 19.511], [5.082, 1.142, 19.66], [9.796, 6.436, 22.958], [7.502, 2.442, 22.918], [5.222, 6.455, 22.872], [2.903, 2.462, 23.574]]}}], "notes_on_the_results": {"notes": ["at hole barriers under 0.48 eV the Fermi level is inside r²SCAN's own valence band, whose holes may hold the barrier up"]}, "run_times": ["structure search with the learned potential PET-MAD, 2 runs (146 to 184 atoms): 445 to 906 s each on 16 vCPUs (AMD EPYC, Intel Xeon).", "r²SCAN relaxation in our DFT code, 2 runs (146 to 184 atoms): 151 to 288 s each on 16 vCPUs (AMD EPYC).", "r²SCAN single point in our DFT code (146 atoms): 278 s on 16 vCPUs (AMD EPYC).", "r²SCAN single point in our DFT code (184 atoms): 157 s on 16 vCPUs (AMD EPYC)."]}